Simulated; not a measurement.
{"formula": "Zr4TiN5", "space_group": "I4/m", "property": "orbital make-up of the electronic states", "method": {"name": "r²SCAN, with Löwdin's projections of the states", "program": "our DFT code", "known_error": "In our tests on 61 crystals, our DFT code and VASP agreed within 0.05 eV on a centre and 1 point on a share nine times in ten, but another choice of orbitals often changes a share by 10 to 60% of itself, and typically moves a centre by 0.1 eV, or by 0.3 for an early metal's d and 0.7 for a metal's p."}, "notes": ["Our DFT code projects the states on free atoms' orbitals, made orthogonal by Löwdin's method, and our own script averages over energy, so counts and shares are approximate.", "A shell's centre is the mean energy of the middle 80% of its filled states, over all its element's atoms, and its marks are the means around their 10% and 90% points. Its count includes its share of the bonds, so a formally empty shell has one too.", "What a shell has below the lowest energy that is counted, as in the 2s bands of N, O and F, is left out, so its count can be short.", "Energies are from the Fermi level, and states are counted down to −12 eV. A shell may have gaps between its marks, so its centre is a mean and needn't be a level. Weight in a distant band can pull a mark far out, and the centre too.", "Densities of states are of both spins, and are converged to about 5%, except beside narrow peaks and in dips. Those at the Fermi level are averaged over about 0.1 eV, so beside a steep edge they take in its tail.", "The rest of the states lies in shells that aren't named, such as most elements' outer s, or in no orbital, as between the atoms. Most metals' empty p shells aren't projected on, so their neighbours' counts and shares take in part of that weight."], "structure": {"cell": {"a": 7.159, "c": 4.53}, "sites": [["Zr", "8h", 0.2014, 0.3979, 0], ["Ti", "2a", 0, 0, 0], ["N", "2b", 0, 0, 0.5], ["N", "8h", 0.0983, 0.705, 0]], "relaxed_in": "r²SCAN", "starting_structure": "a calculated one from the Alexandria database"}, "values": {"filled_shells": {"Zr 4d": {"electrons_per_atom": 2.4, "centre_eV": -4.41, "lower_mark_eV": -6.8, "upper_mark_eV": -0.6}, "Ti 3d": {"electrons_per_atom": 2.5, "centre_eV": -3.24, "lower_mark_eV": -6.1, "upper_mark_eV": -0.2}, "N 2p": {"electrons_per_atom": 4.2, "centre_eV": -5.3, "lower_mark_eV": -6.8, "upper_mark_eV": -3.6}}, "states_at_the_fermi_level_per_eV_per_atom": 0.37, "mean_states_per_eV_per_atom_in_ranges_from_the_fermi_level": {"−1.5 to 0 eV": 0.25, "−0.3 to 0 eV": 0.35, "0 to 0.3 eV": 0.39, "0 to 1.5 eV": 0.47}, "shares_at_the_fermi_level_percent": {"Zr 4d": 48, "Ti 3d": 33, "N 2p": 15, "the rest": 3}, "states_at_the_fermi_level_per_eV_per_atom_of_its_element": {"Zr 4d": 0.45, "Ti 3d": 1.25, "N 2p": 0.11}}, "ground_state": {"method": "r²SCAN", "program": "our DFT code", "energy_above_hull_meV_per_atom": 49, "magnetic_order": "none"}, "notes_on_the_results": {"notes": ["Within 1.5 eV of the Fermi level the density of states, per eV and atom and averaged over about 0.1 eV, is highest (0.63) at the upper end of that range. Within 1.5 eV of the Fermi level it is lowest (0.15) at the lower end of that range."]}, "run_times": {"this_property": ["Our DFT code, r²SCAN single point with density of states (10 atoms, 9×9×9 k-mesh, 17×17×17 k-mesh for the density of states): 23 s on 16 vCPUs (AMD EPYC)."]}}